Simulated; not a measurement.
{"formula": "SrCu5", "space_group": "P6/mmm", "property": "orbital make-up of the electronic states", "method": {"name": "r²SCAN, with Löwdin's projections of the states", "program": "our DFT code", "known_error": "In our tests on 61 crystals, our DFT code and VASP agreed within 0.05 eV on a centre and 1 point on a share nine times in ten, but another choice of orbitals often changes a share by 10 to 60% of itself, and typically moves a centre by 0.1 eV, or by 0.3 for an early metal's d and 0.7 for a metal's p."}, "notes": ["Our DFT code projects the states on free atoms' orbitals, made orthogonal by Löwdin's method, and our own script averages over energy, so counts and shares are approximate.", "A shell's centre is the mean energy of the middle 80% of its filled states, over all its element's atoms, and its marks are the means around their 10% and 90% points. Its count includes its share of the bonds, so a formally empty shell has one too.", "Energies are from the Fermi level, and states are counted down to −12 eV. A shell may have gaps between its marks, so its centre is a mean and needn't be a level. Weight in a distant band can pull a mark far out, and the centre too.", "Densities of states are of both spins, and are converged to about 5%, except beside narrow peaks and in dips. Those at the Fermi level are averaged over about 0.1 eV, so beside a steep edge they take in its tail.", "The empty d shell of Sr is projected on for the shares, and not for the counts.", "The d shell of Sr is wide enough to take in part of the neighbours' states, so its weight at the Fermi level can be too high."], "caution": "Some of these results are doubtful; see the notes after them.", "structure": {"cell": {"a": 5.231, "c": 3.968}, "sites": [["Sr", "1a", 0, 0, 0], ["Cu", "2c", "1/3", "2/3", 0], ["Cu", "3g", 0.5, 0, 0.5]], "relaxed_in": "r²SCAN", "starting_structure": "a measured one from the Crystallography Open Database"}, "values": {"filled_shells": {"Cu 3d": {"electrons_per_atom": 9.8, "centre_eV": -3.09, "lower_mark_eV": -4.2, "upper_mark_eV": -2.1}}, "states_at_the_fermi_level_per_eV_per_atom": 0.47, "mean_states_per_eV_per_atom_in_ranges_from_the_fermi_level": {"−1.5 to 0 eV": 0.29, "−0.3 to 0 eV": 0.38, "0 to 0.3 eV": 0.42, "0 to 1.5 eV": 0.44}, "shares_at_the_fermi_level_percent": {"Sr 4d": 28, "Cu 3d": 21, "the rest": 50}, "states_at_the_fermi_level_per_eV_per_atom_of_its_element": {"Sr 4d": 0.8, "Cu 3d": 0.12}}, "ground_state": {"method": "r²SCAN", "program": "our DFT code", "energy_above_hull_meV_per_atom": 0, "magnetic_order": "none"}, "notes_on_the_results": {"notes": ["Within 1.5 eV of the Fermi level the density of states, per eV and atom and averaged over about 0.1 eV, is highest (0.50) at +1.25 eV. Within 1.5 eV of the Fermi level it is lowest (0.25) at −0.70 eV.", "The rest of the states lies in shells that aren't named, such as most elements' outer s, or in no orbital, as between the atoms. At the Fermi level it is so large that the named shells are a poor description. Most metals' empty p shells aren't projected on, so their neighbours' counts and shares take in part of that weight."]}, "run_times": {"this_property": ["Our DFT code, r²SCAN single point with density of states, 2 runs (6 atoms, 576 k-points, 3,825-point k-mesh for the density of states): 20 s each on 4 vCPUs (AMD EPYC).", "Of these, the runs added for the analysis of the shells used 80 vCPU-seconds.", "Of these, the runs added for the analysis of the Fermi level used 80 vCPU-seconds."]}}